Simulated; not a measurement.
{"formula": "Ba3SrIr2O9", "space_group": "C2/c", "property": "infrared spectrum", "method": {"name": "PBEsol+U (U = 2.5 eV on Ir), from the harmonic vibrations at Γ and the Born charges", "program": "dft", "known_error": "In our tests of r²SCAN on 200 measured infrared and Raman lines of 41 crystals, half of the frequencies were within 1.6% and nine in ten within 7%, soft ones worst, but no intensity was compared with a measurement; none of those tests was on a magnet or was in PBEsol+U."}, "notes": ["By symmetry, the optical modes are 20Ag + 22Bg, seen in Raman spectra alone; and 22Au + 23Bu, seen in infrared spectra alone.", "Only a few kinds of bond are examined in naming a mode's motion, so it may also stretch others.", "The lines are at their harmonic, transverse frequencies, and a negative one is imaginary. Stability away from Γ wasn't calculated. Intensities are areas, averaged over directions and for a mole of the formula as it's written. A relative one has the largest as 100, and is null where symmetry forbids the line. Brackets give the direction of the field that is absorbed. Only the main shares of the kinetic energy are given.", "The remaining notes are on the crystal's structure and ground state.", "The magnetic orders were compared without spin–orbit coupling, which is strong on Ir, and can change which is lowest.", "r²SCAN can choose the wrong magnetic order, or give one to a crystal that really has none."], "caution": "Some of these results are doubtful; see the notes after them.", "structure": {"cell": {"a": 6.029, "b": 10.322, "c": 14.891, "beta": 92.95}, "sites": [["Ba", "4e", 0, 0.0098, 0.25], ["Ba", "8f", 0.0076, 0.3331, 0.5899], ["Sr", "4a", 0, 0, 0], ["Ir", "8f", 0.0229, 0.336, 0.1663], ["O", "4e", 0, 0.4912, 0.25], ["O", "8f", 0.0444, 0.1817, 0.095], ["O", "8f", 0.1784, 0.4083, 0.4239], ["O", "8f", 0.2311, 0.0904, 0.8933], ["O", "8f", 0.2287, 0.2613, 0.2649]], "relaxed_in": "r²SCAN", "starting_structure": "a calculated one from the Materials Project"}, "values": {"infrared_active_lines": 45, "strongest_line_cm-1": null}, "ground_state": {"method": "r²SCAN", "program": "dft", "energy_above_hull_meV_per_atom": 13, "magnetic_order": "antiferromagnetic"}, "notes_on_the_results": {"notes": ["In r²SCAN the gap is under 0.3 eV, so the crystal was relaxed again in PBEsol+U, with a U of 2.5 eV on Ir. These results are for that crystal, and the structure that is given is the one from which it began. The new cell is 2.1% smaller, and its gap on the k-mesh is 0.14 eV. In PBEsol+U the least direct gap is only 0.24 eV, under our limit of 0.3 eV, below which the response to a field may not be converged. So the spectrum's numbers are only as calculated, and the instability is unsure too. None but the number of lines counts as a value.", "The Born charges, as means over directions and each element's atoms, are 2.84 for Ba, 4.23 for Sr, 3.78 for Ir and −2.26 for O. A line's dipole needn't follow from the mean Born charges, since their principal values run from 0.56 to 3.73 for Ba, from 3.38 to 5.63 for Sr, from 3.16 to 4.57 for Ir and from −5.91 to 0.89 for O.", "An imaginary frequency means that in PBEsol+U the crystal would distort along that vibration. Moving the atoms along the vibration at 103i cm⁻¹ would lower the space group to Cc.", "Spin–orbit coupling closes the gap in r²SCAN, so these values, which leave it out, may be far off.", "The remaining notes are on the crystal's structure and ground state.", "Without a U, the gap in r²SCAN of a compound with moments on an open d shell can be several times too narrow.", "By the formula's charges, its Ir has four 5d electrons, and in an octahedron spin–orbit coupling usually leaves such an ion with no moment (J = 0). So the real crystal may well have no moments on Ir, and no order of them. In our tests K₂OsBr₆ and Ba₂YIrO₆ kept their moments even with the coupling, though both are really non-magnetic (Warzanowski et al., doi:10.1103/PhysRevB.108.125120, 2023; and Hammerath et al., arXiv:1707.06027, 2017)."]}, "run_times": {"this_property": ["PBEsol+U single point, 8 runs (60 atoms, spin-polarised): from 17 s (12 k-points) to 53 s (48 k-points) on 16 vCPUs (AMD EPYC), summing to 4.3 min.", "PBEsol+U search for the lowest filling of the orbitals (60 atoms, 4 k-points, spin-polarised, light settings): 4.2 min on 16 vCPUs (AMD EPYC).", "PBEsol+U relaxation (60 atoms, 30 k-points, spin-polarised, 7 steps): 64 s on 16 vCPUs (AMD EPYC).", "PBEsol+U single point with band energies, 3 runs (60 atoms, 48 k-points, spin-polarised): from 63 s (bands at 22 k-points) to 2.3 min (bands at 81 k-points) on 16 vCPUs (AMD EPYC), summing to 5.0 min.", "PBEsol+U DFPT Γ-point phonons, permittivity and Born charges with their ground state (60 atoms, 48 k-points, further k-points of its own for the field's response, spin-polarised): 99 min on 16 vCPUs (AMD EPYC).", "Together these used 30 vCPU-hours."]}}